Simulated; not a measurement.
{"formula": "RbGaS2", "space_group": "C2/c", "property": "relaxed structure and formation energy", "method": {"name": "r²SCAN+rVV10", "program": "dft", "known_error": "On compounds with a large volume per atom in our tests, it missed measured formation enthalpies by 0.06 eV per atom and volumes by 1.7% on average. Its competing phases and elements may have used one too. Put on one zero, their energies agreed within 0.13 meV per atom in nine of ten, but about one magnetic run in fifty ended in another state."}, "notes": ["A learned potential took the relaxation's first steps, and DFT finished it. No distortion of lower symmetry was looked for, except any that an order of spins or orbitals brings, so the crystal may be unstable against one.", "The hull is built from a list of measured and predicted phases of these elements, in the same method. Most of those were relaxed by a learned potential and then loosely by DFT, which in a few left the potential's cell as it was.", "A label such as Rb1 counts that element's sites, in the structure's order.", "The formation energy is relative to bcc Rb, α-Ga and orthorhombic S₈.", "The gap in r²SCAN+rVV10 is typically 20 to 30% too narrow, by our tests."], "values": {"formation_energy_eV_per_atom": -1.26, "energy_above_hull_meV_per_atom": 0, "cohesive_energy_eV_per_atom": 3.76, "band_gap_eV": 3.18, "gap_is_direct": true, "least_direct_gap_eV": 3.18, "density_g_per_cm3": 3.51, "volume_Å3_per_atom": 25.92, "magnetic_order": "none", "dimensions_of_bonding": 3, "is_polar": false, "nearest_neighbours_Å": {"Ga–S": 2.27, "Rb–S": 3.31}, "neighbours": {"Rb1 and Rb2": "8 S at 3.31 to 3.73 Å and 2 Rb at 3.68 to 3.71 Å", "Ga1 and Ga2": "4 S at 2.27 to 2.30 Å [GaS₄ tetrahedron]", "S1, S2, S4 and S5": "2 Ga at 2.27 to 2.30 Å (105 to 109° apart) and 4 Rb at 3.35 to 3.73 Å", "S3": "2 Ga at 2.30 Å (105° apart) and 4 Rb (2 at 3.31 to 3.32 and 2 at 3.72 to 3.73 Å)"}, "shortest_distances_of_other_pairs_Å": {"Ga–Ga": 3.6, "Rb–Ga": 3.92}, "lowest_mixture_of_other_formulas": [{"formula": "Rb4Ga2S5", "space_group": "P-1", "share_of_atoms": 0.55, "formation_energy_eV_per_atom": -1.299, "structure_is_by_analogy": true}, {"formula": "RbGa3S5", "space_group": "P2_1/c", "share_of_atoms": 0.45, "formation_energy_eV_per_atom": -1.028, "structure_is_from": "the Materials Project"}], "energy_above_that_mixture_meV_per_atom": -83}, "measured": ["Measured at an unlisted temperature: a = 10.484 Å, b = 10.468 Å, c = 15.390 Å and β = 99.69° (Kumari and Vidyasagar, Acta Crystallographica E, 2005; COD 2206750). The relaxed volume is 0.4% smaller. In the measured cell, the relaxed fractional coordinates put every atom within 0.03 Å of its measured place.", "Measured: volume 26.01 Å³/atom (293 K, diffraction)."], "structure": {"cell": {"a": 10.458, "b": 10.457, "c": 15.39, "beta": 99.79}, "sites": [["Rb", "8f", 0.0366, 0.1872, 0.394], ["Rb", "8f", 0.2142, 0.4381, 0.106], ["Ga", "8f", 0.1029, 0.1891, 0.6673], ["Ga", "8f", 0.1441, 0.436, 0.833], ["S", "4e", 0, 0.4325, 0.25], ["S", "4e", 0, 0.9425, 0.25], ["S", "8f", 0.0433, 0.3126, 0.9248], ["S", "8f", 0.2072, 0.0628, 0.5785], ["S", "8f", 0.2449, 0.1876, 0.2496]], "relaxed_in": "r²SCAN+rVV10", "before_relaxation": {"source": "a measured one from the Crystallography Open Database", "space_group": "C2/c", "cell": {"a": 10.484, "b": 10.468, "c": 15.39, "beta": 99.69}, "sites": [["Rb", "8f", 0.0368, 0.1874, 0.3937], ["Rb", "8f", 0.2142, 0.4385, 0.1047], ["Ga", "8f", 0.1027, 0.1893, 0.6675], ["Ga", "8f", 0.1438, 0.4358, 0.8329], ["S", "4e", 0, 0.4324, 0.25], ["S", "4e", 0, 0.9426, 0.25], ["S", "8f", 0.0436, 0.3123, 0.9239], ["S", "8f", 0.208, 0.0625, 0.58], ["S", "8f", 0.2458, 0.1878, 0.2497]]}}, "notes_on_the_results": {"notes": ["Through its 4 S, each Ga shares corners with 4 Ga (Ga–S–Ga 105 to 109°). That count leaves out Rb.", "Learned potentials relaxed some other structures of this formula and put them higher, and DFT didn't calculate them, so one may still be lower. Of those with another symmetry than this one, the nearest is in space group Pna2_1, and is estimated to lie about 95 meV per atom higher.", "The relaxed crystal is itself among the listed phases, one from the Materials Project, and the Materials Project or the COD lists a sample in its space group.", "No moments survive from a start with parallel spins.", "The band gap is direct, at Γ."]}, "run_times": {"relaxation_and_ground_state": ["The learned potential PET-MAD, first guess at the structure, which DFT may not use (32 atoms): 11 s on 4 vCPUs (AMD EPYC).", "r²SCAN+rVV10 single point, 2 runs (32 atoms): 20 s (16 k-points, spin-polarised) and 20 s (48 k-points) on 16 vCPUs (AMD EPYC).", "r²SCAN+rVV10 relaxation (32 atoms, 16 k-points, 5 steps): 16 s on 16 vCPUs (AMD EPYC).", "r²SCAN+rVV10 single point with band energies, 2 runs (32 atoms, 16 k-points): 15 s (bands at 10 k-points) and 29 s (bands at 51 k-points) on 16 vCPUs (AMD EPYC).", "Together these used 27 vCPU-minutes."]}}